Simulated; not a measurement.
{"formula": "Cu3MnSe2S2", "space_group": "Cmm2", "property": "electric field gradients and quadrupole couplings", "method": {"name": "r²SCAN", "program": "dft", "known_error": "In our tests on 74 crystals, none a known magnet or with a U, 83 quadrupole couplings lay typically 10% from the measured ones, but small ones can be far off, and in four salts with nearly degenerate d orbitals Fe's Mössbauer splittings were mostly 1.6 to 3 times too large."}, "notes": ["The gradients are for atoms at rest. Vzz is the tensor's principal value of largest size. A coupling is the size of eQVzz/h, for the isotope's tabulated quadrupole moment Q (Stone, IAEA, INDC(NDS)-0833, 2021). A site's number counts its element's sites in the structure's order.", "The remaining notes are on the crystal's structure and ground state.", "r²SCAN can choose the wrong magnetic order, or give one to a crystal that really has none."], "caution": "Some of these results are doubtful; see the notes after them.", "structure": {"cell": {"a": 7.626, "b": 7.935, "c": 5.511}, "sites": [["Cu", "2a", 0, 0, 0], ["Cu", "4c", 0.25, 0.25, 0.4804], ["Mn", "2a", 0, 0, 0.4924], ["Se", "4d", 0.2503, 0, 0.7342], ["S", "4e", 0, 0.2244, 0.2602]], "relaxed_in": "r²SCAN", "starting_structure": "a calculated one, made by putting other elements into a structure from the Materials Project or the Crystallography Open Database and relaxing it with the learned potential PET-OMat"}, "values": {"sites": {"Cu1": {"Vzz_1e21_V_per_m2": -0.91, "asymmetry": 0.7, "Vzz_axis": "along c", "isotope": "63Cu", "quadrupole_coupling_size_MHz": 4.86, "highest_NQR_line_MHz": 2.62}, "Cu2": {"Vzz_1e21_V_per_m2": -1.13, "asymmetry": 0.2, "isotope": "63Cu", "quadrupole_coupling_size_MHz": 6.02, "highest_NQR_line_MHz": 3.03}, "Mn": {"Vzz_1e21_V_per_m2": -0.55, "asymmetry": 0.87, "isotope": "55Mn", "quadrupole_coupling_size_MHz": 4.42, "highest_NQR_line_MHz": 1.19}, "Se": {"Vzz_1e21_V_per_m2": 9.18, "asymmetry": 0.06}, "S": {"Vzz_1e21_V_per_m2": 2.74, "asymmetry": 0.02, "isotope": "33S", "quadrupole_coupling_size_MHz": 4.6, "highest_NQR_line_MHz": 2.3}}}, "ground_state": {"method": "r²SCAN", "program": "dft", "energy_above_hull_meV_per_atom": 45, "magnetic_order": "antiferromagnetic"}, "notes_on_the_results": {"notes": ["By Löwdin's projections, Cu1's d orbitals hold 9.69 electrons, and dxy + dx²−y² − (dxz + dyz)/2 − dz² is +0.03, with z along the axis of Vzz; Cu2's d orbitals hold 9.69 electrons, and dxy + dx²−y² − (dxz + dyz)/2 − dz² is +0.04, with z along the axis of Vzz. These counts move charge from anions to cations, so they compare only between sites with like neighbours, and to about 0.03 electron. A positive imbalance makes Vzz more positive, but uneven p orbitals, which aren't counted, often outweigh it.", "The gradients are those of the magnetic state, whose order, uneven filling of the orbitals or slight distortion can give a site a gradient or an asymmetry that the structure's symmetry forbids. Where it makes a site's atoms differ, the largest is given. Vzz runs from −1.13 to −0.85 at Cu2. An NQR line leaves out the hyperfine field of that order, which would split it.", "Where the asymmetry is near 1, Vzz's sign and axis say little.", "The remaining notes are on the crystal's structure and ground state.", "In its magnetic order, a distortion strains the crystal by up to 0.2%, which is averaged out in the structure that is given.", "Calculated moments can open a gap as narrow as this crystal's in one that is really a metal, as r²SCAN's do in TaSe₂, though a real gap may also be wider."]}, "run_times": {"this_property": ["r²SCAN single point with electric field gradients (16 atoms, 320 k-points, spin-polarised): 5.0 min on 16 vCPUs (AMD EPYC).", "r²SCAN single point (16 atoms, 320 k-points, spin-polarised): 5.8 min on 16 vCPUs (AMD EPYC).", "Together these used 2.9 vCPU-hours."]}}